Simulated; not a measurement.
{"step": "Rh(CH2CHCH2)* → Rh(CH2CHCH)* + H*", "face": "RhAl(110)", "about": "Part of a network of reactions for the thermal atomic layer deposition of RhAl on itself. The slab was cut from the crystal at rev-vdW-DF2's lattice (a = 2.990 Å), and is 6.4 Å thick, with its lowest 50% of atoms held and Al and Rh outermost. In rev-vdW-DF2 it had the lowest surface energy of 8 endings of 5 low-index faces that aren't polar, each in its smallest cell, at chemical potentials midway between those of the film's equilibria with its two neighbouring solids. In rev-vdW-DF2's tests of this slab with Cl, CO and an adatom, a finer k-mesh than the energies' moved an energy of adsorption by up to 0.04 eV (2.3%), a wider cell (where the site was the same) by 0.009 eV (0.5%), and more held layers by 0.06 eV (3.7%), where the percentages are of those energies' mean size.", "method": "Plane-wave PAW DFT in our DFT code. rev-vdW-DF2 made the structures and vibrations, from starts that learned potentials proposed, and r²SCAN+rVV10, optB88-vdW and RPBE are single points on those structures. optB88-vdW is close kin to rev-vdW-DF2, so their agreement shows little, and RPBE has no dispersion, so it binds large fragments too weakly. A star marks what is adsorbed. Each fragment is alone in its cell on a clean face, where a film that grows is crowded and rough. Energies are electronic, with no zero-point energy unless they say so. The slab is Al32Rh32, with its lowest 32 atoms held, in a cell of 1.01 nm² by 25 Å, with a dipole correction. Its k-mesh is 2×2 shifted for structures and 3×3 for energies, which are extrapolated from a Gaussian smearing of 0.2 eV. Each energy had a search for lower electronic states. rev-vdW-DF2's also tested for a magnet, and the other methods have spin only where it found one. Wavenumbers are with the slab held still, so by the reduced mass the stretch of a bond to one of its atoms is too low, by up to about half where that atom is much the lighter. Reactants and products are each at their lowest found, and apart, from runs that aren't among those timed here. Atoms count as bonded within 1.22 times the sum of their covalent radii plus 0.1 Å, and hollows of different stacking aren't told apart.", "search": "The learned potential PET-MAD began 18 scans and 40 guesses with the bonds half made, and refined the lowest, which it also tried at 24 other places. Another learned potential climbed from 32 copies of the lowest tops. DFT tried 3 of the lowest paths, and a lower one may exist. Moves between sites and conformers are taken to be faster than the step. One calculator jumped between all these structures, which is the likely cause of any warning on its trajectory's energy.", "known_errors": ["Against 15 barriers of small molecules on Ru, Rh, Ir and NiAl, derived from measurements (three are those of functionals that match molecular beams, one of them RPBE), the mean absolute error was 0.41 eV (46% of the mean size) in rev-vdW-DF2, 0.50 (55%) in r²SCAN+rVV10, 0.35 (39%) in optB88-vdW and 0.16 (18%) in RPBE. On average rev-vdW-DF2 put the 7 from the gas 0.56 eV (77%) too low, the 5 splittings on the surface 0.29 eV (31%) too low and the 3 recombinations 0.28 eV (22%) too high. In rev-vdW-DF2, 29 differences between them of over 0.2 eV (0.87 on average) were 58% off, and 86% had the right sign. So rev-vdW-DF2 missed our pass mark (0.2 eV and 25%, with differences under 50% off and 85% right in sign). RPBE met it. Trends between faces are barely tested. No measured case had a halogen, a precursor or a large ligand, or was on Mo or a silicide.", "In all 26 whole reactions that were checked against tabulated enthalpies (of metal halides, carbonyls and RuO₄), all four methods put the way from the gaseous precursor to the film too far uphill, by a mean 1.6 to 1.9 eV a molecule (47% to 57% of the mean size). Their spread doesn't show this error, and how it's shared among the steps is unknown.", "A random 162 steps were searched again on PET-MAD alone, about three times as hard and from another seed. In rev-vdW-DF2 its top was over 0.1 eV lower (about 14% of a typical barrier) in 24, and that much higher in 11. Only 10 of the lower ones were converged saddles that lead to the products, and those were at most 0.5 eV lower.", "As a test of the program alone, VASP made r²SCAN+rVV10 single points on the same structures for 1099 steps of smaller fragments without spin. Its barriers differed from our DFT code's by a mean 0.004 eV (0.6% of their mean size), and by at most 0.03."], "outcome": "The top is a saddle that was converged on DFT's forces, with a negative curvature along its mode. DFT relaxations from its two sides gave the structures before and after it. Those could stop at 0.05 eV/Å, so either may be a shelf and no true minimum.", "top_above_the_reactants_eV": {"rev-vdW-DF2": 0.71, "r²SCAN+rVV10": 0.67, "optB88-vdW": 0.87, "RPBE": 1.02, "range": "0.35 eV, 43% of their mean size (0.20 eV without RPBE)"}, "reaction_energy_eV": {"rev-vdW-DF2": 0.13, "r²SCAN+rVV10": 0.11, "optB88-vdW": 0.28, "RPBE": 0.54, "range": "0.43 eV, 162% of their mean size (0.17 eV without RPBE)", "signs": "agree"}, "rates": {"about": "By transition-state theory, at kT/h over the highest in free energy of the top and the two sides, with no tunnelling, diffusion or count of equivalent paths. Where two fragments meet, a constant is per site, and is to be multiplied by both coverages. The adsorbate's atoms vibrate harmonically on a rigid slab, with imaginary modes and those under 50 cm⁻¹ raised to that, which understates the entropy of what is loosely bound.", "°C": [200, 300, 400], "forward": {"rev-vdW-DF2_zero_point_change_to_the_top_eV": -0.18, "rev-vdW-DF2_prefactor_over_the_top_at_300_°C_per_s": "1.3e+12", "log10_rate_constant_per_s": {"rev-vdW-DF2": [6.4, 7.5, 8.2], "r²SCAN+rVV10": [6.8, 7.8, 8.5], "optB88-vdW": [4.7, 6.1, 7.0], "RPBE": [3.1, 4.7, 5.9], "range": [3.7, 3.1, 2.6], "range_without_RPBE": [2.1, 1.7, 1.5]}}, "backward": {"rev-vdW-DF2_zero_point_change_to_the_top_eV": 0.0, "rev-vdW-DF2_prefactor_over_the_top_at_300_°C_per_s": "7.3e+12", "log10_rate_constant_per_s": {"rev-vdW-DF2": [6.6, 7.8, 8.5], "r²SCAN+rVV10": [6.8, 7.9, 8.7], "optB88-vdW": [6.6, 7.7, 8.5], "RPBE": [7.7, 8.6, 9.3], "range": [1.1, 0.9, 0.8], "range_without_RPBE": [0.2, 0.2, 0.2]}}}, "in_rev-vdW-DF2": {"apart": {"Rh(CH2CHCH2)*": "Rh to 2 Al and 1 Rh", "Rh(CH2CHCH)*": "Rh to 2 Al and 2 Rh; C to 1 Rh (×3)", "H*": "H to 1 Al and 2 Rh"}, "along_the_path": {"before": {"eV_against_the_top_on_the_structures_mesh": -0.69, "parting_C2–H3_Å": 1.1, "bonded": "Rh to 2 Al and 2 Rh; C to 1 Rh"}, "top": {"eV_against_the_top_on_the_structures_mesh": 0.0, "parting_C2–H3_Å": 1.68, "bonded": "Rh to 2 Al and 2 Rh; C to 1 Al and 2 Rh; H to 1 Rh"}, "after": {"eV_against_the_top_on_the_structures_mesh": -0.41, "parting_C2–H3_Å": 3.0, "bonded": "Rh to 2 Al and 2 Rh; C to 1 Al and 2 Rh; H to 2 Rh"}}, "at_the_top": {"bonds_to_the_slab_Å": {"Rh1–Al(s)": [2.37, 2.38], "Rh1–Rh(s)": [2.79, 2.8], "C2–Rh(s)": [2.16, 2.18], "C2–Al(s)": [2.39], "H3–Rh(s)": [1.63]}, "own_bonds_Å": {"C2–H4": 1.12, "Rh1–C5": 2.12, "C2–C5": 1.49, "C5–H6": 1.1, "Rh1–C7": 2.15, "C5–C7": 1.41, "C7–H8": 1.09, "C7–H9": 1.09}, "bader_charge_e": -1.21, "bader_charges_e": {"Rh1": -0.72, "C2": -0.38, "H3": -0.04, "H4": -0.0, "C5": -0.06, "H6": 0.04, "C7": -0.12, "H8": 0.04, "H9": 0.03}, "work_function_eV": {"clean": 5.05, "with_it": 4.48}, "d_band_centre_of_the_bonded_atoms_when_clean_eV": -1.61, "largest_move_of_a_slab_atom_Å": 0.18, "wavenumbers_cm-1": "729i 82 116 138 174 235 262 371 386 412 482 540 679 841 864 880 926 1076 1194 1205 1330 1443 1855 2773 2973 3016 3108", "structure_Å": "Rh1 0.00 0.00 1.69; C2 -3.01 0.25 1.54; H3 -3.87 -1.19 1.57; H4 -3.84 0.80 2.05; C5 -1.95 -0.06 2.54; H6 -1.98 -1.08 2.96; C7 -1.20 0.92 3.23; H8 -1.36 1.98 3.03; H9 -0.75 0.67 4.19; Al(s) -0.87 -1.35 -0.05; Al(s) 0.87 1.32 -0.07; Rh(s) -1.85 1.15 -0.05; Rh(s) 1.72 -1.20 -0.16; Al(s) -4.42 1.32 -0.06; Rh(s) -3.49 -1.20 -0.01"}}, "run_times": ["a search for a fragment's poses with the learned potential PET-MAD (73 atoms): 451 s on 16 vCPUs (AMD EPYC).", "a search for a step's saddles with the learned potential PET-MAD (73 atoms): 643 s on 16 vCPUs (AMD EPYC).", "rev-vdW-DF2 search for a saddle and its ends in our DFT code, with the learned potential PET-MAD choosing the steps (73 atoms): 710 s on 16 vCPUs (Intel Xeon).", "rev-vdW-DF2 relaxation of a slab in our DFT code (64 atoms): 21 s on 16 vCPUs (AMD EPYC).", "rev-vdW-DF2 single point on a slab in our DFT code, with a search for lower electronic states, 3 runs (64 to 73 atoms): 12 to 171 s each on 16 vCPUs (AMD EPYC).", "r²SCAN+rVV10 single point on a slab in our DFT code, with a search for lower electronic states, 2 runs (64 to 73 atoms): 72 to 208 s each on 16 vCPUs (AMD EPYC, Intel Xeon).", "optB88-vdW single point on a slab in our DFT code, with a search for lower electronic states, 2 runs (64 to 73 atoms): 21 to 45 s each on 16 vCPUs (AMD EPYC, Intel Xeon).", "RPBE single point on a slab in our DFT code, with a search for lower electronic states, 2 runs (64 to 73 atoms): 18 to 66 s each on 16 vCPUs (AMD EPYC, Intel Xeon).", "searches for saddles and their ends with a learned potential, and not DFT (73 atoms): 16 s on one shared H100.", "rev-vdW-DF2 force constants of an adsorbate by finite differences in our DFT code, 2 runs (73 atoms): 207 to 292 s each on 16 vCPUs (AMD EPYC)."]}